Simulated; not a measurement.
{"series": "Capture at the (-2/-3) level of Li_Ga in wurtzite GaN, alone and with a neighbouring defect", "what_changes": "the neighbour", "about": "These values are gathered from the members' own records, and the series may have further members that aren't given here. A pair of members is compared in the methods that have both. The methods disagree on it if two put it in opposite orders, each by more than any stated margin, and it's otherwise too close to tell if one is within that margin. Signs are counted likewise. A percentage is null where the mean size is within the margin. Agreement between methods doesn't show that they're right.", "quantities": [{"quantity": "the level above the valence band, in eV", "methods_and_checks": ["DFT, in supercells of 120 to 224 sites, with the screened hybrid HSE06, r²SCAN with 1/ε∞ of exact exchange (DD-r²SCAN), the middle-range hybrid HISS and plain r²SCAN. Each has its own band edges and its own curves, along the line between the two charges' minima. A small v is a vacancy. HSE06's levels passed their lab check, missing 55 measured ones, mostly in Si, Ge and GaN, by 0.13 eV on average (10% of the gap), while HISS's and r²SCAN's failed it. HSE06's differences within a host missed by 0.14 eV, nearly their own mean size, its only three in oxides were about 0.4 eV too shallow, and no gate oxide or silicon nitride was checked."], "members": [{"member": "Li_Ga–Li_Ga", "note": "-2 is never the stable charge. Its own record has further notes.", "HSE06": 1.41, "DD-r²SCAN": 1.69, "HISS": 1.83, "r²SCAN": 0.95}, {"member": "Be_Ga–Li_Ga", "note": "Its own record has further notes.", "HSE06": 2.05, "DD-r²SCAN": 2.34, "HISS": 2.51}, {"member": "Li_Ga–F_i", "note": "Its own record has further notes.", "HSE06": 2.37, "DD-r²SCAN": 2.63, "HISS": 2.8, "r²SCAN": 1.84}, {"member": "Li_Ga–Mg_Ga", "note": "Its own record has further notes.", "HSE06": 1.97, "DD-r²SCAN": 2.27, "HISS": 2.44, "r²SCAN": 1.45}, {"member": "Ca_Ga–Li_Ga", "note": "Its own record has further notes.", "HSE06": 2.16, "DD-r²SCAN": 2.46, "HISS": 2.61, "r²SCAN": 1.67}, {"member": "Li_Ga–Mn_Ga", "note": "Its own record has further notes. It's outside the gap in r²SCAN.", "HSE06": 2.92, "DD-r²SCAN": 3.08, "HISS": 3.05, "r²SCAN": 2.69}, {"member": "Li_Ga–Zn_Ga", "note": "Its own record has further notes.", "HSE06": 2.0, "DD-r²SCAN": 2.3, "HISS": 2.46, "r²SCAN": 1.54}, {"member": "Cd_Ga–Li_Ga", "note": "Its own record has further notes.", "HSE06": 1.98, "DD-r²SCAN": 2.27, "HISS": 2.42}]}, {"quantity": "the mean of the two charges' relaxation energies, in eV", "methods_and_checks": ["DFT, in supercells of 120 to 224 sites, with the screened hybrid HSE06, r²SCAN with 1/ε∞ of exact exchange (DD-r²SCAN), the middle-range hybrid HISS and plain r²SCAN. Each has its own band edges and its own curves, along the line between the two charges' minima. A small v is a vacancy. These missed their lab check: 20 in HSE06, mostly in GaN, were too large by 0.17 eV on average (53% of their mean), as an offset and not a factor, though changes within a host were good to 28%."], "members": [{"member": "Li_Ga–Li_Ga", "note": "-2 is never the stable charge. Its own record has further notes. HSE06's and DD-r²SCAN's rest on an extended curve.", "HSE06": 0.68, "DD-r²SCAN": 0.75}, {"member": "Be_Ga–Li_Ga", "note": "Its own record has further notes.", "HSE06": 0.78, "DD-r²SCAN": 0.82, "r²SCAN": 0.61}, {"member": "Li_Ga–F_i", "note": "Its own record has further notes.", "DD-r²SCAN": 1.04, "r²SCAN": 0.86}, {"member": "Li_Ga–Mg_Ga", "note": "Its own record has further notes.", "HSE06": 0.73, "DD-r²SCAN": 0.76, "r²SCAN": 0.56}, {"member": "Ca_Ga–Li_Ga", "note": "Its own record has further notes.", "HSE06": 0.6, "DD-r²SCAN": 0.63, "HISS": 0.69, "r²SCAN": 0.49}, {"member": "Li_Ga–Mn_Ga", "note": "Its own record has further notes.", "HSE06": 0.73, "DD-r²SCAN": 0.72, "HISS": 0.77, "r²SCAN": 0.64}, {"member": "Li_Ga–Zn_Ga", "note": "Its own record has further notes.", "HSE06": 0.68, "DD-r²SCAN": 0.71, "HISS": 0.81}, {"member": "Cd_Ga–Li_Ga", "note": "Its own record has further notes.", "HSE06": 0.59, "DD-r²SCAN": 0.63, "HISS": 0.74}]}, {"quantity": "the classical barrier to capturing an electron, in eV, where the level is in the gap and the curves give one under 2.5", "methods_and_checks": ["DFT, in supercells of 120 to 224 sites, with the screened hybrid HSE06, r²SCAN with 1/ε∞ of exact exchange (DD-r²SCAN), the middle-range hybrid HISS and plain r²SCAN. Each has its own band edges and its own curves, along the line between the two charges' minima. A small v is a vacancy. These missed their lab check: half of 16 in HSE06 were 0.12 to 2.3 eV where the measured activation energy is under 0.09, so a high one doesn't show that the real capture is slow."], "members": [{"member": "Li_Ga–Li_Ga", "note": "-2 is never the stable charge. Its own record has further notes. HSE06's, DD-r²SCAN's and r²SCAN's rest on an extended curve."}, {"member": "Be_Ga–Li_Ga", "note": "Its own record has further notes.", "HSE06": 0.03, "DD-r²SCAN": 0.07, "r²SCAN": 0.01}, {"member": "Li_Ga–F_i", "note": "Its own record has further notes.", "HSE06": 0.01, "DD-r²SCAN": 0.0, "HISS": 0.01, "r²SCAN": 0.06}, {"member": "Li_Ga–Mg_Ga", "note": "Its own record has further notes.", "HSE06": 0.06, "r²SCAN": 0.02}, {"member": "Ca_Ga–Li_Ga", "note": "Its own record has further notes.", "HSE06": 0.08, "r²SCAN": 0.01}, {"member": "Li_Ga–Mn_Ga", "note": "Its own record has further notes.", "HSE06": 0.07, "DD-r²SCAN": 0.01, "HISS": 0.01}, {"member": "Li_Ga–Zn_Ga", "note": "Its own record has further notes.", "HSE06": 0.07, "r²SCAN": 0.03}, {"member": "Cd_Ga–Li_Ga", "note": "Its own record has further notes.", "r²SCAN": 0.05}]}, {"quantity": "the classical barrier to capturing a hole, in eV, where the level is in the gap and the curves give one under 2.5", "methods_and_checks": ["DFT, in supercells of 120 to 224 sites, with the screened hybrid HSE06, r²SCAN with 1/ε∞ of exact exchange (DD-r²SCAN), the middle-range hybrid HISS and plain r²SCAN. Each has its own band edges and its own curves, along the line between the two charges' minima. A small v is a vacancy. These missed their lab check: half of 16 in HSE06 were 0.12 to 2.3 eV where the measured activation energy is under 0.09, so a high one doesn't show that the real capture is slow."], "members": [{"member": "Li_Ga–Li_Ga", "note": "-2 is never the stable charge. Its own record has further notes. HSE06's is 0.3 to 0.4, by where the extension begins. DD-r²SCAN's and HISS's rest on an extended curve. In r²SCAN the carrier moves to other atoms on the way to the valence band, and the curves follow it."}, {"member": "Be_Ga–Li_Ga", "note": "Its own record has further notes. HSE06's, DD-r²SCAN's, HISS's and r²SCAN's rest on an extended curve."}, {"member": "Li_Ga–F_i", "note": "Its own record has further notes. HSE06's, DD-r²SCAN's, HISS's and r²SCAN's rest on an extended curve."}, {"member": "Li_Ga–Mg_Ga", "note": "Its own record has further notes. HSE06's, DD-r²SCAN's and HISS's rest on an extended curve."}, {"member": "Ca_Ga–Li_Ga", "note": "Its own record has further notes. HSE06's is 1.1 to 1.7, by where the extension begins. DD-r²SCAN's, HISS's and r²SCAN's rest on an extended curve. In HSE06 the range of the hole's barrier includes an extension from a point at which two orbitals seem to mix, which tends to be too high."}, {"member": "Li_Ga–Mn_Ga", "note": "Its own record has further notes. HSE06's is over 2.5."}, {"member": "Li_Ga–Zn_Ga", "note": "Its own record has further notes. HSE06's, DD-r²SCAN's and HISS's rest on an extended curve."}, {"member": "Cd_Ga–Li_Ga", "note": "Its own record has further notes. HSE06's is 1.2 to 2.2, by where the extension begins. HISS's and r²SCAN's rest on an extended curve. In HSE06 the range of the hole's barrier includes an extension from a point at which two orbitals seem to mix, which tends to be too high."}]}]}